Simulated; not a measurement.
{"formula": "C", "crystal": "diamond", "space_group": "Fd-3m", "property": "how much a point defect lowers the lattice thermal conductivity", "of": {"defect": "As between the atoms", "charge": 2, "unpaired_electrons": 1, "masses_amu": {"As": 74.9}, "1e20_per_cm3_as_percent_of_the_atoms": 0.056}, "series": ["Defects between the atoms in diamond, at a charge of +2, as scatterers of heat", "As between the atoms in diamond, at each charge, as a scatterer of heat", "As between the atoms in different crystals, at a charge of +2, as a scatterer of heat"], "method": {"programs": "VASP 6.6.1 for the forces, phono3py 4.13 for three-phonon scattering and the Boltzmann equation, FourPhonon 1.3 for four-phonon scattering, and our own scripts for the sum over the three lowest branches, isotope scattering (by Tamura's formula), relaxations, force constants and T-matrix", "steps": ["The defect's spin and starting structure were taken from a separate search of ours in VASP, among several structures. ", "It was relaxed in r²SCAN in supercells of 64 and 216 sites, and from r²SCAN's structure in HSE06 and in PBEsol in 64, each at that method's own lattice constants, in a uniform background charge, with its spin held. Since one k-point can distort a defect in the small supercell, r²SCAN relaxed it there with 4 symmetric ones, and the force that one alone then leaves was taken out of the other two methods' relaxations. Its distances and stretching constants are given for the large supercell in r²SCAN, and for the small one in the other two. ", "In each of those, force constants were calculated for the guest and its first neighbours, and for any far-moved or spin-bearing atoms and their neighbours, by moves of ±0.02 Å, with symmetry used for equivalent atoms. In r²SCAN's small supercell that was done for the nearest 21 atoms, out to about the second neighbours, and every method takes the outer ones' part from there. HSE06 and PBEsol take the change from the small supercell to the large one from r²SCAN. Further out, to about 7 Å, the change in the force constants comes from the defect's strain and the pure crystal's third-order constants.", "Each phonon's rate of scattering is the T-matrix's, which holds to all orders for one defect in an endless crystal (after Mingo and others, 2010). It's averaged over the defect's orientations, multiplied by the concentration, and added to the phonon's other rates. A rate that is given for a frequency is a weighted mean over the phonons within about 12% of it, each scaled to it as the fourth power (or within about 20% and as the square, for the pure crystal's). So near a sharp resonance it can be far from the rate at that very frequency. Mass and bonds interfere, so their separate parts don't add up to the whole. A resonance here is a frequency at which one scattering channel's phase shift rises through an odd multiple of π/2, where that channel scatters as strongly as it can. It may be sharp or very broad, and is counted only if the shift goes on by at least 0.1π before it falls back. The shifts are found with the crystal's spectrum smoothed over about 0.2% of its highest frequency, so a resonance that needs a sharper feature of that spectrum, such as a flat band's edge, isn't counted. In 200 tests on coarser grids of frequencies and wavevectors, 96% gave the same result within 3%. In the others the lowest resonance moved by up to 60%, or was found on only one grid.", "The pure crystal was relaxed in each method, at 0 K and with no thermal expansion. HSE06's was relaxed in r²SCAN with the hybrid's change in the forces and stress added, as found in a supercell of 64 atoms.", "Its harmonic force constants come from moving each atom by ±0.02 Å, in r²SCAN in a supercell of 216 atoms. HSE06's and PBEsol's are those, plus the method's own difference from r²SCAN in 64 atoms. Each supercell has one k-point, away from Γ, and a cutoff of 420 eV.", "Its third- and fourth-order constants were fitted to the forces in small, randomly shaken supercells, in r²SCAN and in PBEsol. HSE06 has no fit of its own. It takes r²SCAN's, with the third order multiplied by 1.06, the ratio of the two methods' cubic forces in one shaken supercell.", "The conductivity is the lattice's alone, with three-phonon, four-phonon and natural isotope scattering, and is a mean over directions unless one is named. Relaxation times were summed over a mesh of 29,791 wavevectors, except in the three lowest branches, which our own script summed over 6,000 distinct ones that crowd towards Γ. There the three- and four-phonon rates are interpolated, with the three-phonon ones near Γ calculated on meshes two and four times as fine. For longer waves than were calculated, both are taken to fall as the square of the frequency. What the full solution of the Boltzmann equation adds to the relaxation times' result was taken from a mesh of 9,261 wavevectors, and the tunnelling between branches was added."], "known_error": "This method missed our pass mark against measurements at 300 K. For 11 impurities that give few free carriers, r²SCAN's added thermal resistivity is typically off by a factor of 1.6, either way, where the mark was 1.5. The worst three are off by 2.5 to 3, and the conductivity itself typically by 22%. Of 21 pairs of their samples that differ clearly, 15 are in the right order. A twelfth impurity gave no result. No interstitial is in that check. It's much worse for dopants that give free carriers. For five in Si, 3C-SiC and GaN, the measured added resistivity is typically four times r²SCAN's, and can be far more, probably because the carriers' own scattering is left out. So these values aren't those of a crystal with that many free carriers. The change in the force constants is cut off beyond the nearest atoms, in every method alike. Against r²SCAN's own forces for a frozen sound wave, on ten dopants, that put the bonds' part of the scattering off by about 10% in the middle of the acoustic band, and by a typical factor of 1.5 (2.7 at worst) at the lowest frequencies tested, either way. Against published calculations of 12 defects, r²SCAN's added resistivity is within 40% for nine. For three shallow dopants it's about two to four times smaller than theirs, which we haven't explained."}, "structure": {"host": {"sites_in_r²SCAN": [["C", "8a", 0.125, 0.125, 0.125]], "origin_choice": 2, "starting_structure": "a measured one from the Crystallography Open Database"}, "the_guest's_place_in_r²SCAN_as_fractions_of_the_cell": [0.643, 0.135, 0.654], "nearby_atoms_in_r²SCAN_in_Å_from_the_guest_with_x_along_a_and_y_in_the_plane_of_a_and_b": [["As", 0.0, 0.0, 0.0], ["C", 0.99, -1.08, 0.96], ["C", -1.09, -1.31, -0.44], ["C", -1.11, 0.99, 0.94], ["C", 0.94, 0.96, -1.17], ["C", -0.96, -0.92, -1.65], ["C", 1.75, 1.77, -0.12], ["C", -0.08, 1.79, 1.73], ["C", 1.78, -0.06, 1.75], ["C", 1.76, -1.86, -0.09], ["C", -0.06, -1.88, 1.76], ["C", -1.91, -0.03, 1.75], ["C", -1.89, 1.78, -0.1], ["C", 1.78, -0.03, -1.96], ["C", -0.06, 1.8, -1.96]]}, "notes": {"on all the methods": ["These values are for this defect alone, spread at random, with no clusters or precipitates. The higher concentrations may be far more than the crystal can dissolve.", "A charged defect comes with free carriers or with other defects that balance its charge, and their own scattering is left out, as is any heat that carriers conduct. For a shallow dopant, the free carriers can scatter more than the dopant does.", "Scattering by the defect's spin, or by its hopping between equivalent distortions, is left out.", "Spin–orbit coupling is left out.", "In r²SCAN, the added resistivity at 1e20 per cm³ changes by 1.4% without the finest mesh of wavevectors, by relaxation times, and by 0.47% if the second neighbours' own force constants come from the strain alone.", "In the small supercell, one k-point leaves a force of up to 0.29 eV/Å in r²SCAN on the structure that was relaxed with several. So the defect feels its periodic images strongly there, and the other methods' differences from r²SCAN are less sure.", "The pure crystal's own force constants and scattering rates were calculated once beforehand, in 65 core-hours, which the runs below leave out.", "VASP prints its BRMIX warning once in a charged cell's first, rough run, since that starts from neutral atoms' density. That one is harmless."]}, "run_times": ["r²SCAN relaxation in VASP, 2 runs (65 to 217 atoms): 359 to 764 s each on 32 vCPUs (AMD EPYC).", "r²SCAN relaxation in VASP (65 atoms): 38 s on 16 vCPUs (Intel Xeon).", "r²SCAN force constants in VASP, 2 runs (65 atoms): 1,106 to 2,534 s each on 16 vCPUs (AMD EPYC).", "the change in the force constants, and the supercell's stability, 8 runs: 1 to 2 s each on 4 vCPUs (AMD EPYC).", "r²SCAN force constants in VASP, 12 runs (217 atoms): 673 to 1,319 s each on 32 vCPUs (AMD EPYC, Intel Xeon).", "the T-matrix, and the Boltzmann equation in phono3py, 3 runs: 340 to 408 s each on 16 vCPUs (AMD EPYC).", "the scattering's phase shifts, for any resonances, 3 runs: 75 to 87 s each on 16 vCPUs (Intel Xeon).", "HSE06 relaxation in VASP (65 atoms): 484 s on 16 vCPUs (AMD EPYC).", "HSE06 single point, with the orbitals' phases, in VASP (65 atoms): 139 s on 16 vCPUs (AMD EPYC).", "HSE06 force constants in VASP, 2 runs (65 atoms): 2,432 to 2,666 s each on 16 vCPUs (AMD EPYC).", "PBEsol relaxation in VASP (65 atoms): 99 s on 16 vCPUs (AMD EPYC).", "PBEsol force constants in VASP (65 atoms): 781 s on 16 vCPUs (Intel Xeon)."]}